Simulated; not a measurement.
{"formula": "Sr2AgN", "space_group": "R-3m", "property": "electric field gradients and quadrupole couplings", "method": {"name": "r²SCAN+rVV10", "program": "dft", "known_error": "In our tests on 74 crystals, 83 quadrupole couplings of various elements lay typically 10% from the measured ones, and within 25% four times in five, though small ones can be far off."}, "notes": ["The gradients are for atoms at rest. Vzz is the tensor's principal value of largest size. A coupling is the size of eQVzz/h, for the isotope's tabulated quadrupole moment Q (Stone, IAEA, INDC(NDS)-0833, 2021)."], "caution": "The crystal's structure or ground state is in some doubt; see the notes after the results.", "structure": {"cell": {"a": 3.841, "c": 23.003}, "sites": [["Sr", "6c", 0, 0, 0.2256], ["Ag", "3a", 0, 0, 0], ["N", "3b", 0, 0, 0.5]], "relaxed_in": "r²SCAN+rVV10", "starting_structure": "a calculated one from the Alexandria database"}, "values": {"sites": {"Sr": {"Vzz_1e21_V_per_m2": 1.88, "asymmetry": 0.0, "isotope": "87Sr", "quadrupole_coupling_size_MHz": 13.9, "highest_NQR_line_MHz": 2.31}, "Ag": {"Vzz_1e21_V_per_m2": 6.98, "asymmetry": 0.0}, "N": {"Vzz_1e21_V_per_m2": 1.04, "asymmetry": 0.0, "Vzz_axis": "along c", "isotope": "14N", "quadrupole_coupling_size_MHz": 0.513, "highest_NQR_line_MHz": 0.385}}}, "ground_state": {"method": "r²SCAN+rVV10", "program": "dft", "energy_above_hull_meV_per_atom": 64, "magnetic_order": "none"}, "notes_on_the_results": {"notes": ["By Löwdin's projections, N's p orbital along the axis of Vzz holds 1.38 electrons, and the two across it 1.40 each on average. These counts move charge from anions to cations, so they compare only between sites with like neighbours, and to about 0.03 electron. In our tests an imbalance of under 0.2 electron followed the gradient poorly.", "The remaining notes are on the crystal's structure and ground state.", "Another structure of this formula, one built by analogy in space group Cmcm, lies 50 meV per atom below the crystal.", "In r²SCAN+rVV10, a gap as narrow as this crystal's is often half the real one, or less."]}, "run_times": {"this_property": ["r²SCAN+rVV10 single point with electric field gradients (4 atoms, 400 k-points): 5 s on 4 vCPUs (AMD EPYC).", "r²SCAN+rVV10 single point (4 atoms, 400 k-points): 5 s on 4 vCPUs (AMD EPYC).", "Together these used 40 vCPU-seconds."]}}